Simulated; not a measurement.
{"material": "GaN with Zn on 8.33% of the cation sites and Zr on 8.33% of the cation sites, as a (0001) film at -2% biaxial strain", "series": ["GaN with 4 X on cation sites and 4 Zr on cation sites, in a cell of 48 formula units, as a film at -2% strain: the element X changes", "GaN with 4 Zn on cation sites and 4 X on cation sites, in a cell of 48 formula units, as a film at -2% strain: the element X changes", "GaN with 4 Zn on cation sites and 4 Zr on cation sites, in a cell of 48 formula units, as a film: the strain changes", "GaN with n Zn on cation sites and n Zr on cation sites, in a cell of 48 formula units, as a film at -2% strain: the number n changes"], "method": "Plane-wave PAW DFT in our DFT code, with static nuclei, in a neutral periodic cell of 48 formula units, Ga40Zn4Zr4N48. Structures were searched with the learned potential PET-MAD, which also proposed the steps, and relaxed on r²SCAN+rVV10's forces at the k-point (¼, ¼, ¼). Values in r²SCAN, PBEsol and LDA are each relaxed again in that functional, on its own lattice, and HSE06's are single points on the r²SCAN+rVV10 structures. Energies, gaps and charges are taken on four k-points that include Γ, after a search for lower electronic states, which also tries spin in the main method, and in the others if the gap is narrow. A gap is between the last filled and the first empty level there, a defect's included. The smooth cutoff is centred at 570 eV, or 510 eV in HSE06. The film is a bulk cell with no surfaces, whose plane is held at this strain from the same composition's stress-free wurtzite phase (positive is tensile). Its height is free. The cations are in one fixed quasi-random arrangement. Coordinations are Hoppe's effective ones, with their weighted bond lengths. The dopants' and vacancies' sites aren't searched again in the reversed state, so it can differ in energy. Uniform reversal is a climbing elastic band on which the columns of atoms along c are held in step. The atoms are otherwise free. A barrier is its top over the starting state. That top wasn't tested for a second unstable direction, so a lower way may lie beside it. The polarisation is half the charge that a reversal moves along c, by Berry phases. Those phases, and the images' and the reversed state's energies, are at (¼, ¼, ¼). The steepest slope is the field along c at which the band's own path would run downhill throughout. Nothing is relaxed in a field, so it only estimates the intrinsic coercive field. Real films switch by nuclei and moving walls, at lower fields. The free path holds no atoms, and its barrier depends on the cell's size. It was searched with PET-MAD, on which its way between the saddles rests. The other methods have only the saddle that is highest in the main one.", "known_errors": ["The checks against measurements give mean differences, for r²SCAN+rVV10 unless another method is named. Our marks were set beforehand. A value's is in brackets, and changes between compositions or stresses have to be within 50% of their size, with 80% going the right way.", "The polarisation, against the remanent one of AlScN, AlBN, AlYN, AlGdN, GaScN and ZnMgO films: 7% off on 15 values (mark 10%); the changes are 37% off; 6 of 6 go the right way. This met our marks.", "The steepest slope of a uniform reversal's energy against its polarisation, in stress-free cells, against alloy films' coercive fields: 4.0 times as large on 9 values (mark 50%). This missed our marks. In clamped AlScN it's 6 times. Films switch by nuclei and moving walls.", "That slope's relative changes, against those of coercive fields: the changes are 39% off; 12 of 14 go the right way. This met our marks.", "Barriers have no measured values. Other dopants weren't checked, nor the effects of vacancies.", "VASP's r²SCAN+rVV10 differs by 1% on 6 barriers (of 228 meV per formula unit on average).", "In undoped crystals, on 24 barriers (of 409 meV per formula unit on average), the differences from the RPA are 3% for r²SCAN+rVV10, 4% for r²SCAN, 8% for PBEsol, 4% for LDA and 2% for HSE06.", "The free path is searched twice, the second time harder, and the lower sound one is kept. ", "Our DFT code warns that the Berry phases' mesh is coarse, but 2×2×4 k-points changed 7 polarisations by 0.2% at most.", "Another quasi-random arrangement of the dopants changed 12 uniform barriers by 4% on average, and 19 meV per formula unit at most."], "starting_state": {"r²SCAN+rVV10": {"a_A": 3.159, "c_A": 5.261, "c_over_a": 1.665, "mean_u": 0.3735, "least_and_most_buckling_of_a_column_A": [0.54, 0.71], "volume_per_cation_site_A3": 22.74, "by_element": {"Ga": {"coordination": 4.0, "bond_A": 1.931, "bader_charge_e": 1.67}, "Zn": {"coordination": 4.0, "bond_A": 2.01, "bader_charge_e": 1.12}, "Zr": {"coordination": 4.0, "bond_A": 2.043, "bader_charge_e": 2.28}, "N": {"coordination": 4.0, "bond_A": 1.945, "bader_charge_e": -1.67}}, "mean_stress_in_the_plane_GPa": -8.4}, "gap_eV": {"r²SCAN+rVV10": 2.06, "HSE06": 2.95}}, "uniform_reversal": {"by the layered hexagonal structure": {"motion": "Each buckled layer flattens, and buckles the other way.", "barrier_meV_per_formula_unit": {"r²SCAN+rVV10": 551.2, "r²SCAN": 536.5, "PBEsol": 522.4, "LDA": 552.1, "HSE06": 545.7}, "polarisation_uC_per_cm2": {"r²SCAN+rVV10": 136.2, "r²SCAN": 135.4, "PBEsol": 136.0, "LDA": 138.9}, "steepest_slope_as_a_field_there_and_back_MV_per_cm": {"r²SCAN+rVV10": [44.3, 43.1], "r²SCAN": [42.9, 42.0], "PBEsol": [42.1, 40.8], "LDA": [45.3, 43.6]}, "reversed_state's_energy_meV_per_formula_unit": {"r²SCAN+rVV10": 2.4, "r²SCAN": 2.4, "PBEsol": 2.1, "LDA": 2.0}, "r²SCAN+rVV10": {"anions'_mean_travel_against_the_cations_A": 1.328, "effective_charge_of_an_anion_over_that_travel_e": -2.91, "images": {"charge_switched_uC_per_cm2": [0.0, 1.7, 10.8, 30.3, 57.6, 92.4, 135.5, 181.1, 218.6, 246.4, 263.9, 271.1, 272.4], "energy_meV_per_formula_unit": [0.0, 3.0, 28.6, 128.2, 298.1, 470.8, 551.3, 462.4, 271.6, 103.9, 24.4, 4.3, 2.4], "largest_force_left_eV_per_A": 0.05}}, "top": {"r²SCAN+rVV10": {"a_A": 3.159, "c_A": 5.252, "c_over_a": 1.663, "mean_u": 0.4998, "least_and_most_buckling_of_a_column_A": [0.0, 0.01], "volume_per_cation_site_A3": 22.7, "by_element": {"Ga": {"coordination": 3.1, "bond_A": 1.828, "bader_charge_e": 1.68}, "Zn": {"coordination": 3.0, "bond_A": 1.88, "bader_charge_e": 1.1}, "Zr": {"coordination": 3.8, "bond_A": 2.011, "bader_charge_e": 2.32}, "N": {"coordination": 3.1, "bond_A": 1.843, "bader_charge_e": -1.69}}, "mean_stress_in_the_plane_GPa": -27.3}, "gap_eV": {"r²SCAN+rVV10": 2.03, "HSE06": 2.84}}}}, "lowest_free_path_found": {"search": "PET-MAD relaxed 10 paths, towards 1 reversed state. The one that was kept, by its r²SCAN+rVV10 top, began as the route by the layered hexagonal structure, taken by single columns. It has 19 high summits in PET-MAD, of which r²SCAN+rVV10 refined 1.", "barrier_meV_per_formula_unit": {"r²SCAN+rVV10": 114.9, "r²SCAN": 107.4, "PBEsol": 107.7, "LDA": 115.9, "HSE06": 103.8}, "r²SCAN+rVV10": {"barrier_eV_per_cell": 5.52, "barrier_over_the_lowest_uniform_one": 0.21, "columns_at_the_top": {"under a fifth of the way": 7, "on their way": 1, "over four fifths of the way": 16}}, "top": {"r²SCAN+rVV10": {"a_A": 3.159, "c_A": 5.398, "c_over_a": 1.709, "mean_u": 0.5465, "least_and_most_buckling_of_a_column_A": [-0.77, 0.77], "volume_per_cation_site_A3": 23.33, "by_element": {"Ga": {"coordination": 3.9, "bond_A": 1.923, "bader_charge_e": 1.67}, "Zn": {"coordination": 3.8, "bond_A": 2.006, "bader_charge_e": 1.11}, "Zr": {"coordination": 4.0, "bond_A": 2.045, "bader_charge_e": 2.28}, "N": {"coordination": 3.9, "bond_A": 1.938, "bader_charge_e": -1.67}}, "mean_stress_in_the_plane_GPa": -9.0}, "gap_eV": {"r²SCAN+rVV10": 2.05, "HSE06": 2.92}}}, "changes": {"from": "GaN with Zn on 8.33% of the cation sites and Zr on 8.33% of the cation sites, as a (0001) film at 0% biaxial strain", "the barrier to uniform reversal by the layered hexagonal structure, in meV per formula unit": {"r²SCAN+rVV10": 104.4, "r²SCAN": 94.8, "PBEsol": 98.9, "LDA": 106.8, "HSE06": 97.9, "methods_agree_on_the_sign": "yes"}, "the barrier on the lowest free path found, in meV per formula unit": {"r²SCAN+rVV10": 11.5, "r²SCAN": 9.9, "PBEsol": 11.2, "LDA": 12.4, "HSE06": 9.1, "methods_agree_on_the_sign": "yes"}, "the polarisation that reverses by the layered hexagonal structure, in μC/cm²": {"r²SCAN+rVV10": 9.5, "r²SCAN": 9.1, "PBEsol": 9.4, "LDA": 10.0, "methods_agree_on_the_sign": "yes"}}, "r²SCAN+rVV10_structure_at_the_top_by_the_layered_hexagonal_structure": {"cell_A": [[9.477, 0.0, 0.0], [0.0, 10.943, 0.0], [0.0, 0.0, 10.504]], "fractional_positions": {"Ga": "0.0088 0.9985 0.9655; 0.1725 0.2465 0.9583; 0.0037 0.1621 0.2049; 0.1692 0.4107 0.2154; 0.9895 0.9982 0.4736; 0.1584 0.2441 0.4819; 0.9991 0.1653 0.7312; 0.1672 0.4143 0.7178; 0.0025 0.4984 0.9544; 0.1728 0.7543 0.9463; 0.0073 0.6743 0.1942; 0.1655 0.9255 0.2562; 0.9946 0.5007 0.4755; 0.1641 0.7499 0.4930; 0.0006 0.6683 0.7358; 0.1657 0.9222 0.6911; 0.3327 0.0004 0.9687; 0.4932 0.2503 0.9419; 0.3327 0.1691 0.2509; 0.4959 0.4021 0.2112; 0.5087 0.2455 0.4956; 0.3326 0.1624 0.6951; 0.3345 0.4993 0.9589; 0.4986 0.7490 0.9457; 0.4972 0.9354 0.2245; 0.5015 0.7531 0.4920; 0.4989 0.9206 0.7190; 0.8347 0.2523 0.9624; 0.6604 0.1583 0.1837; 0.6703 0.9988 0.4866; 0.8299 0.2457 0.4672; 0.6675 0.1633 0.7470; 0.8351 0.4152 0.7170; 0.6664 0.5010 0.9518; 0.8325 0.7494 0.9612; 0.8336 0.9254 0.1851; 0.6722 0.4989 0.4801; 0.8357 0.7505 0.4729; 0.6704 0.6688 0.7172; 0.8325 0.9196 0.7493", "Zn": "0.3368 0.0001 0.4735; 0.4993 0.4168 0.7242; 0.3319 0.6665 0.7205; 0.6609 0.9981 0.9573", "Zr": "0.3270 0.6684 0.2153; 0.3354 0.4970 0.4797; 0.8375 0.4135 0.2131; 0.6669 0.6749 0.2211", "N": "0.0010 0.0001 0.2146; 0.1622 0.2484 0.2324; 0.9929 0.1630 0.4790; 0.1512 0.4104 0.4745; 0.9989 0.9991 0.7245; 0.1656 0.2480 0.7077; 0.0028 0.1673 0.9571; 0.1702 0.4143 0.9582; 0.0173 0.5096 0.1975; 0.1571 0.7615 0.2378; 0.9972 0.6639 0.4777; 0.1598 0.9181 0.4709; 0.9994 0.4989 0.7323; 0.1632 0.7534 0.7017; 0.0058 0.6672 0.9521; 0.1699 0.9138 0.9766; 0.3271 0.0062 0.2125; 0.5002 0.2403 0.2157; 0.3342 0.1743 0.4706; 0.5160 0.4088 0.4619; 0.3284 0.0005 0.7299; 0.4995 0.2446 0.7219; 0.3343 0.1664 0.9757; 0.4997 0.4176 0.9720; 0.3348 0.4856 0.2486; 0.4953 0.7714 0.2156; 0.3349 0.6785 0.4414; 0.5039 0.9163 0.4994; 0.3294 0.4989 0.6876; 0.5044 0.7485 0.7222; 0.3320 0.6639 0.9933; 0.4938 0.9130 0.9438; 0.6706 0.9999 0.2351; 0.8325 0.2357 0.1924; 0.6691 0.1636 0.4699; 0.8344 0.4138 0.4395; 0.6715 0.0007 0.7085; 0.8330 0.2526 0.7375; 0.6646 0.1716 0.9605; 0.8335 0.4211 0.9907; 0.6532 0.4951 0.2128; 0.8461 0.7582 0.1927; 0.6670 0.6656 0.4475; 0.8306 0.9113 0.4644; 0.6732 0.5029 0.7192; 0.8325 0.7513 0.7415; 0.6634 0.6660 0.9905; 0.8378 0.9182 0.9698"}}, "run_times": ["one route's r²SCAN+rVV10 relaxations and elastic bands in our DFT code, with starts and steps from PET-MAD (96 atoms): 1,237 s on 8 vCPUs (AMD EPYC 9755).", "a search for paths with PET-MAD, and its r²SCAN+rVV10 saddles in our DFT code, 2 runs (96 atoms): 2,767 to 7,084 s each on 16 vCPUs (AMD EPYC 9755, Intel Xeon 6975P-C).", "r²SCAN+rVV10 single points in our DFT code, with a search for lower electronic states and Bader charges (96 atoms): 594 s on 8 vCPUs (AMD EPYC 9755).", "the phases, bands and saddle relaxed again in r²SCAN, in our DFT code, with steps from PET-MAD (96 atoms): 865 s on 8 vCPUs (AMD EPYC 9755).", "r²SCAN single points in our DFT code, with a search for lower electronic states (96 atoms): 308 s on 8 vCPUs (AMD EPYC 9755).", "the phases, bands and saddle relaxed again in PBEsol, in our DFT code, with steps from PET-MAD (96 atoms): 481 s on 8 vCPUs (AMD EPYC 9755).", "PBEsol single points in our DFT code, with a search for lower electronic states (96 atoms): 77 s on 8 vCPUs (AMD EPYC 9755).", "the phases, bands and saddle relaxed again in LDA, in our DFT code, with steps from PET-MAD (96 atoms): 653 s on 8 vCPUs (AMD EPYC 9755).", "LDA single points in our DFT code, with a search for lower electronic states (96 atoms): 75 s on 8 vCPUs (AMD EPYC 9755).", "HSE06 single points in our DFT code, with a search for lower electronic states (96 atoms): 36 s on one H100.", "r²SCAN+rVV10 single points in our DFT code, with a search for lower electronic states and Berry phases (96 atoms): 731 s on 8 vCPUs (AMD EPYC 9755).", "r²SCAN single points in our DFT code, with a search for lower electronic states and Berry phases (96 atoms): 715 s on 8 vCPUs (AMD EPYC 9755).", "PBEsol single points in our DFT code, with a search for lower electronic states and Berry phases (96 atoms): 228 s on 8 vCPUs (AMD EPYC 9755).", "LDA single points in our DFT code, with a search for lower electronic states and Berry phases (96 atoms): 165 s on 8 vCPUs (AMD EPYC 9755)."]}